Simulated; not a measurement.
{"material": "R32 Ni₃Se₂(10-11) on P4/mmm FePt(001)", "family": "joints between two conductors", "design": {"substrate": "FePt", "film": "Ni3Se2", "fit": 1}, "method": "One abrupt interface between two stoichiometric slabs in vacuum, at 0 K, with the film strained to the substrate. Indices are on the axes of each space group's standard setting. Each crystal was relaxed beforehand in r²SCAN+rVV10 in VASP. The learned potential PET-MAD ranked its faces and endings, and with D3 chose the arrangement, and but for magnetic metals and some other magnets set the film's thinning and inner displacements and each slab's far face, which DFT holds as they are. r²SCAN+rVV10 in our DFT code (PAW, 480 eV, dipole correction) relaxed up to 6 Å on each side of the interface, and the same atoms of each slab alone, for up to three pairs of endings. The values are those of the pair with the highest work of separation less the cost of its two cuts, which is the potential's less what the bare slabs gain in DFT.", "check_against_measurements": {"summary": "The works were compared with published values for 30 pairs. The 6 pairs of solid elements, whose values rest on estimated surface energies, were 0.27 J/m² off (root mean square), but the 24 of a metal on a carbide, nitride or boride, mostly measured as liquid drops and then raised by 28% (the median by which the solid metals' calculated surface energies exceed their liquids' measured surface tensions), were 1.3 J/m² too high on average, and their differences hardly beat predicting none (1.15 against 1.26 J/m²). The work functions of 41 faces, nearly all of elements, were 0.31 eV off, and 0.11 eV too low on average. Works between other compounds, and the distance, are unchecked. About a fifth of the library was added after this comparison: most of its magnets, ordered alloys and semimetals, every crystal of over 24 atoms, and those with Pr, Nd or a noble gas.", "properties": {"work of separation": {"bar": "missed, with an error in a change of 1.18 J/m², against a bar of 0.45 and 1.44 for predicting no change", "least_change_taken_as_resolved": "1.45 J/m²"}, "contact potential": {"bar": "missed, with an error in a change of 0.41 eV, against a bar of 0.30 and 0.82 for predicting no change", "least_change_taken_as_resolved": "0.45 eV"}}}, "warnings": ["Nothing tests how far the two crystals would react in time, or whether this interface could be grown. Other faces, endings or oxygen contents can give very different values."], "caution": "Some of these results are doubtful; see the notes after them.", "substrate": {"formula": "FePt", "space_group": "P4/mmm", "lattice_lengths_A": [2.727, 2.727, 3.709], "face": "(001)", "cells_in_the_ending": 1, "outer_planes_before_relaxing": "Fe, Pt at 1.9 Å", "on_the_relaxed_bare_face": "each element's outermost atom lies at a depth of 0.0 Å for Fe and 1.8 Å for Pt", "bare_work_function_eV": 4.54}, "film": {"formula": "Ni3Se2", "space_group": "R32", "lattice_lengths_A": [5.96, 5.96, 7.173], "face": "(10-11)", "cells_in_the_ending": 1, "outer_planes_before_relaxing": "NiSe, Ni at 1.1 Å, NiSe at 2.1 Å", "on_the_relaxed_bare_face": "each element's outermost atom lies at a depth of 0.0 Å for Se and 0.3 Å for Ni", "note": "The lattice lengths are the unstrained crystal's, and the bare levels the strained film's.", "bare_work_function_eV": 4.64}, "fit": "2 cells of Ni₃Se₂(10-11) on 5 of FePt(001), with [1-210] along [120], in 37.2 Å² and 70 atoms; the film is strained by +3.5% and +2.3% in the plane and −2.6% along its normal", "values": {"work_of_separation_J_per_m2": 2.9, "shortest_distance_across_A": 2.38, "contact_potential_eV": 0.1}, "standard_errors": {}, "definitions": {"work_of_separation_J_per_m2": "The energy to part the interface into two relaxed slabs, with the film still strained.", "shortest_distance_across_A": "The shortest distance between an atom of the substrate and one of the film.", "contact_potential_eV": "The film's work function less the substrate's, on the bare faces that join."}, "search": ["the learned potential PET-MAD, with D3's dispersion, relaxed 32 placings of 2 pairs of endings, and has a work of separation of 4.44 J/m² for this one", "FePt ends, before relaxing and in one cell of its face, in Fe, Pt at 1.9 Å", "Ni₃Se₂ ends, before relaxing and in one cell of its face, in NiSe, Ni at 1.1 Å, NiSe at 2.1 Å", "Ni₃Se₂ is chiral, and the search may have laid it in either hand", "the potential has no spin, and was given Cr in place of Fe", "in the search, ferromagnetic FePt kept its bulk's structure throughout"], "other_endings": [], "bonding": "shortest distance across 2.38 Å (Ni–Fe, the film's atom first); contacts within 1.17 times their covalent radii and 0.7 Å of both atoms' shortest: Ni–Fe 35.0 per nm² at 2.38–2.97 Å, Se–Fe 18.8 per nm² at 2.42–2.84 Å", "structure": {"cell_A": [[2.727, 5.454, 0.0], [-5.454, 2.727, 0.0], [0.0, 0.0, 38.4]], "symbols": "Pt Fe Pt Fe Pt Fe Pt Fe Pt Fe Pt Fe Pt Fe Pt Fe Pt Fe Pt Fe Pt Fe Pt Fe Pt Fe Pt Fe Pt Fe Pt Fe Pt Fe Pt Fe Pt Fe Pt Fe Se Ni Ni Ni Se Se Ni Ni Ni Se Se Ni Ni Ni Se Se Ni Ni Ni Se Se Ni Ni Ni Se Se Ni Ni Ni Se", "substrate_atoms": 40, "positions_from_the_learned_potential_A": [[-1.36, 4.09, 6.75], [-2.73, 2.73, 8.61], [-1.36, 4.09, 10.46], [-2.73, 2.73, 12.32], [-1.36, 4.09, 14.17], [-2.73, 2.73, 16.02], [-1.36, 4.09, 17.88], [-2.73, 2.73, 19.73], [-1.36, 6.82, 6.75], [-2.73, 5.45, 8.61], [-1.36, 6.82, 10.46], [-2.73, 5.45, 12.32], [-1.36, 6.82, 14.17], [-2.73, 5.45, 16.02], [-1.36, 6.82, 17.88], [-2.73, 5.45, 19.73], [-4.09, 4.09, 6.75], [0.0, 0.0, 8.61], [-4.09, 4.09, 10.46], [0.0, 0.0, 12.32], [-4.09, 4.09, 14.17], [0.0, 0.0, 16.02], [-4.09, 4.09, 17.88], [0.0, 0.0, 19.73], [1.36, 4.09, 6.75], [-0.0, 2.73, 8.61], [1.36, 4.09, 10.46], [-0.0, 2.73, 12.32], [1.36, 4.09, 14.17], [-0.0, 2.73, 16.02], [1.36, 4.09, 17.88], [-0.0, 2.73, 19.73], [-1.36, 1.36, 6.75], [-0.0, 5.45, 8.61], [-1.36, 1.36, 10.46], [-0.0, 5.45, 12.32], [-1.36, 1.36, 14.17], [-0.0, 5.45, 16.02], [-1.36, 1.36, 17.88], [-0.0, 5.45, 19.73], [-0.49, 0.45, 31.65], [-1.69, 6.84, 31.35], [0.14, 5.26, 30.55], [-1.62, 3.67, 29.47], [-3.23, 1.9, 29.48], [-0.63, 0.63, 27.47], [-1.63, 7.07, 27.46], [0.07, 5.35, 26.44], [-1.62, 3.63, 25.43], [-3.3, 1.96, 25.42], [-0.59, 0.72, 23.43], [-1.71, 7.11, 23.44], [0.02, 5.44, 22.6], [-1.18, 1.44, 21.28], [-1.23, 6.95, 21.24], [-1.86, 4.54, 31.65], [-0.33, 2.75, 31.35], [-3.95, 3.89, 30.55], [2.47, 5.03, 29.47], [0.86, 3.26, 29.48], [-2.0, 4.72, 27.47], [-0.27, 2.98, 27.46], [-4.02, 3.98, 26.44], [2.45, 5.03, 25.45], [0.8, 3.32, 25.39], [-2.08, 4.65, 23.41], [-0.27, 2.98, 23.3], [-4.08, 4.06, 21.55], [-1.54, 3.95, 21.27], [1.13, 3.77, 21.43]], "relaxed_positions_A": [[-1.36, 4.09, 6.75], [-2.73, 2.73, 8.61], [-1.36, 4.09, 10.46], [-2.73, 2.73, 12.32], [-1.36, 4.09, 14.17], [-2.74, 2.73, 16.02], [-1.36, 4.11, 17.84], [-2.66, 2.8, 19.66], [-1.36, 6.82, 6.75], [-2.73, 5.45, 8.61], [-1.36, 6.82, 10.46], [-2.73, 5.45, 12.32], [-1.36, 6.82, 14.17], [-2.73, 5.47, 16.03], [-1.36, 6.82, 17.92], [-2.69, 5.42, 19.79], [-4.09, 4.09, 6.75], [0.0, 0.0, 8.61], [-4.09, 4.09, 10.46], [0.0, 0.0, 12.32], [-4.09, 4.09, 14.17], [0.01, -0.01, 16.03], [-4.08, 4.1, 17.87], [-0.04, 0.07, 19.73], [1.36, 4.09, 6.75], [0.0, 2.73, 8.61], [1.36, 4.09, 10.46], [0.0, 2.73, 12.32], [1.36, 4.09, 14.17], [0.01, 2.73, 16.02], [1.37, 4.09, 17.94], [-0.05, 2.67, 19.68], [-1.36, 1.36, 6.75], [0.0, 5.45, 8.61], [-1.36, 1.36, 10.46], [0.0, 5.45, 12.32], [-1.36, 1.36, 14.17], [0.01, 5.45, 16.02], [-1.37, 1.35, 17.85], [0.0, 5.4, 19.8], [-0.57, 0.43, 31.84], [-1.77, 6.81, 31.54], [0.06, 5.23, 30.74], [-1.7, 3.64, 29.67], [-3.31, 1.87, 29.67], [-0.71, 0.6, 27.66], [-1.71, 7.04, 27.66], [-0.01, 5.32, 26.64], [-1.71, 3.62, 25.62], [-3.38, 1.93, 25.61], [-0.64, 0.67, 23.56], [-1.83, 7.05, 23.63], [-0.03, 5.42, 22.77], [-1.29, 1.42, 21.39], [-1.11, 7.09, 21.45], [-1.94, 4.52, 31.84], [-0.41, 2.72, 31.54], [-4.03, 3.86, 30.74], [2.39, 5.0, 29.67], [0.78, 3.23, 29.67], [-2.08, 4.69, 27.66], [-0.34, 2.95, 27.66], [-4.1, 3.95, 26.64], [2.37, 5.01, 25.64], [0.71, 3.29, 25.59], [-2.12, 4.65, 23.56], [-0.39, 2.98, 23.53], [-4.11, 3.99, 21.58], [-1.49, 3.92, 21.4], [0.96, 3.58, 21.67]], "largest_force_eV_per_A": 0.076}, "notes_on_the_results": {"warnings": ["The joined cell has rearranged, moving an atom of Ni in Ni₃Se₂ by 2.1 Å, and another search could end elsewhere."]}, "run_times": ["structure search with the learned potential PET-MAD and D3 (70 atoms): 125 s on 16 vCPUs (AMD EPYC).", "r²SCAN+rVV10 relaxation of a slab in our DFT code, 3 runs (30 to 70 atoms): 49 to 2,285 s each on 16 vCPUs (AMD EPYC).", "r²SCAN+rVV10 single point of a slab in our DFT code, 3 runs (30 to 70 atoms): 31 to 837 s each on 16 vCPUs (AMD EPYC, Intel Xeon)."]}